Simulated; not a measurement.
{"formula": "TlCu2RuCl8", "space_group": "P-1", "property": "band gap", "method": {"name": "HSE06, without phonons or spin–orbit coupling", "program": "dft", "known_error": "In our tests on 44 magnetic insulators of 3d metals, HSE06 missed the measured gap, mostly an edge of absorption, by 0.7 eV on average, and was usually too wide."}, "notes": ["Whether the gap is direct is judged in the zone of the magnetic cell, which is twice as large as the crystal's primitive cell and folds its bands.", "Spin–orbit coupling, which is left out, may change this gap.", "The remaining notes are on the crystal's structure and ground state.", "r²SCAN binds monovalent Cu in halides too weakly against divalent Cu and the metal, by 0.3 to 0.5 eV for each Cu atom in our tests against measurement. So it makes the real CuCl, CuBr and CuI unstable, and halides with less Cu too stable.", "The magnetic orders were compared without spin–orbit coupling, which is strong on Ru, and can change which is lowest.", "r²SCAN+rVV10 can choose the wrong magnetic order, or give one to a crystal that really has none."], "caution": "The crystal's structure or ground state is in some doubt; see the notes after the results.", "structure": {"cell": {"a": 5.933, "b": 6.401, "c": 8.026, "alpha": 72.73, "beta": 80.71, "gamma": 84.94}, "sites": [["Tl", "1a", 0, 0, 0], ["Cu", "2i", 0.474, 0.5248, 0.8081], ["Ru", "1g", 0, 0.5, 0.5], ["Cl", "2i", 0.0812, 0.5167, 0.7751], ["Cl", "2i", 0.1638, 0.8301, 0.3664], ["Cl", "2i", 0.3514, 0.3078, 0.4607], ["Cl", "2i", 0.5118, 0.7698, 0.9592]], "relaxed_in": "r²SCAN+rVV10", "starting_structure": "a calculated one from the Alexandria database"}, "values": {"band_gap_eV": 0.72, "gap_type": "indirect, but nearly direct", "least_direct_gap_eV": 0.74, "band_gap_with_spin_orbit_eV": null}, "ground_state": {"method": "r²SCAN+rVV10", "program": "dft", "energy_above_hull_meV_per_atom": 49, "band_gap_eV": 0.08, "band_gap_with_spin_orbit_eV": 0.07, "magnetic_order": "antiferromagnetic", "kind_of_order_is_decided_in_this_method": false}, "notes_on_the_results": {"notes": ["HSE06 with spin–orbit coupling isn't set up here for magnets. The change that the coupling makes in r²SCAN+rVV10 would leave a gap of 0.72 eV, but what it does to this partly filled shell there needn't hold in HSE06.", "The remaining notes are on the crystal's structure and ground state.", "Started from a learned potential's guess instead, DFT relaxes the crystal into another form, with space group P-1 and 24.06 Å³ per atom, which is 8 meV per atom lower, and which the energy above the hull doesn't count."]}, "run_times": {"this_property": ["HSE06 single point with band energies, 3 runs (24 atoms, 18 k-points, spin-polarised): from 79 s (bands at 14 k-points) to 2.0 min (bands at 9 k-points) on 32 vCPUs (Intel Xeon), summing to 4.7 min.", "PBEsol+U single point, 6 runs (24 atoms, 6 k-points, spin-polarised): 12 to 16 s each on 4 vCPUs (Intel Xeon), summing to 85 s.", "PBEsol+U search for the lowest filling of the orbitals (24 atoms, 6 k-points, spin-polarised, light settings): 1.9 min on 4 vCPUs (Intel Xeon).", "Together these used 2.7 vCPU-hours."]}}